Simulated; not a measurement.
{"material": "amorphous Y₀.₇Al₀.₃O₁.₀₉N₀.₂₇ on monolayer WS₂", "family": "amorphous insulators on monolayer channels", "design": {"channel": "WS2", "host": "Y", "guest": "Al", "share": 0.3, "nitrogen": 0.2}, "what": "one periodic stack of amorphous Y₀.₇Al₀.₃O₁.₀₉N₀.₂₇ and monolayer WS₂, with two interfaces", "formula": "Al15W12Y35H8N14O58S24", "method": "A stack is periodic, with one perfect trigonal prismatic sheet of 12 formula units between the two faces of a film of the insulator. The film was melted and quenched alone by the learned potential PET-MAD, with every mass set to 25 u, and four hydrogens on each face, which extra anions balance (two H₂O in an oxide). Restraints kept it within 21 Å, the anions apart, and each hydrogen on an anion near its face. That potential, with D3's dispersion, laid the sheet on the film and set the stack's height. Then r²SCAN+rVV10 relaxed its atoms for up to about eight steps at Γ, and r²SCAN at one other k-point lined up the sheet and the film's middle by the potentials at their atoms. The insulator's edges are medians over 6 cells of the glass alone, which PET-MAD quenched and r²SCAN relaxed. They are from PBE0 with 1/ε∞ of exact exchange, in one snapshot of PET-MAD's zero-point and 300 K vibrations. The sheet is cut from the 2H crystal, as r²SCAN+rVV10 relaxes that. Its edges are the free sheet's in HSE06, each moved as spin–orbit coupling moves r²SCAN's. The code is our DFT code, but for the crystal, the spin–orbit shifts and the glass's ε∞, which are VASP's.", "check_against_measurements": {"summary": "This method failed its check, against 20 barriers for holes by photoemission on MoS₂ and WS₂ of one or more layers. A change of insulator was 1.31 eV off (root mean square), where 0.5 was allowed and predicting no change gives 1.28. The values were 1.0 eV off, and the worst, one each of TiO₂ and ZnO, 2.5 eV. Three changes of channel on silica were 0.95 eV off, against 0.57. Six conduction edges by internal photoemission were from 0.4 eV too low to 1.4 eV too high. These figures are from before hydrogen was tethered to the anions in the melt. The channel's gap, which the barrier for electrons subtracts, is unchecked, as are the density, the permittivity and the bonds.", "properties": {}}, "caveats": ["The barriers rest on the dipoles of the film's faces, which the potential and the assumed amount of hydrogen set, and the standard errors leave that out. The potential feels no long-range field, and nothing keeps a film unpolarised. So a stack's barriers are for the film's middle, between faces whose own can differ by 2 eV. An insulator that is grown on a sheet may meet it quite differently, and its screening of the sheet's gap isn't included.", "A stack has a gap if r²SCAN gives it over 0.3 eV at its one k-point. The others are averaged in, and the mean is unsound if they are the majority.", "By our own rule, a cell is partly crystallised if its cations' strongest Bragg peak is over half a perfect crystal's. Glassy ones have 0.15 to 0.4 of it, and some lie between.", "The hybrid's gaps of these glasses can miss those of real films by about 2 eV either way. Silica's is 9.9 eV against a measured 8.9 (Afanas'ev and Stesmans, 2000).", "The quick quench leaves defects in some films, such as molecules of water, or silicon with under four anions."], "against_photoemission": "This very pair wasn't compared. In the check's Y₂O₃ on monolayer WS₂, the barrier for holes is 1.40 eV below one group's measured value. Nitrogen moves the valence edge, and this design may miss by another amount.", "this_stack": {"electron_barrier_ev": 3.568, "hole_barrier_ev": -1.186, "r2scan_gap_at_one_k_point_ev": 0.072}, "mean_of_all_stacks": {"electron_barrier_ev": 2.818, "hole_barrier_ev": -0.444, "percent_with_a_gap": 75.0}, "partly_crystallised": false, "strongest_bragg_peak_of_the_cations": 0.261, "closest_pair_across_without_hydrogen": {"atoms": "S–N", "angstrom": 2.97}, "hydrogens_on_no_anion": 0, "oxygens_with_two_or_more_hydrogens": 0, "quench_ps": 13.8, "structure_from_learned_potential": {"lattice_angstrom": [[10.97, 0.0, 0.0], [-5.485, 9.5, 0.0], [0.0, 0.0, 25.233]], "sites_fractional": [["W", 0.1567, 0.6541, 0.0601], ["S", 0.8245, 0.3203, 0.9966], ["S", 0.8214, 0.3196, 0.1203], ["W", 0.3228, 0.9874, 0.0588], ["S", 0.992, 0.6557, 0.9972], ["S", 0.9891, 0.6537, 0.1218], ["W", 0.1542, 0.1526, 0.061], ["S", 0.8248, 0.8209, 0.9965], ["S", 0.8205, 0.8193, 0.1209], ["W", 0.322, 0.4879, 0.0595], ["S", 0.9912, 0.1545, 0.9974], ["S", 0.9865, 0.1531, 0.1217], ["W", 0.4894, 0.8208, 0.0566], ["S", 0.1559, 0.4884, 0.9979], ["S", 0.1562, 0.487, 0.1218], ["W", 0.4885, 0.3188, 0.0586], ["S", 0.1554, 0.9886, 0.9979], ["S", 0.157, 0.9863, 0.1222], ["W", 0.6569, 0.6541, 0.0575], ["S", 0.3169, 0.3184, 0.9997], ["S", 0.3245, 0.3222, 0.1218], ["W", 0.823, 0.9868, 0.0583], ["S", 0.4881, 0.6514, 0.9955], ["S", 0.4905, 0.6578, 0.1184], ["W", 0.6558, 0.1532, 0.0577], ["S", 0.32, 0.8194, 0.9961], ["S", 0.3259, 0.8219, 0.1204], ["W", 0.825, 0.4869, 0.0582], ["S", 0.4884, 0.1533, 0.9963], ["S", 0.4905, 0.1537, 0.1202], ["W", 0.9895, 0.8211, 0.0597], ["S", 0.6567, 0.4859, 0.9964], ["S", 0.658, 0.4855, 0.118], ["W", 0.9895, 0.3203, 0.0593], ["S", 0.6579, 0.9878, 0.9953], ["S", 0.6545, 0.9851, 0.1187], ["O", 0.0417, 0.4691, 0.4158], ["O", 0.7027, 0.127, 0.6619], ["Al", 0.6125, 0.9901, 0.2813], ["N", 0.4069, 0.4558, 0.431], ["O", 0.3808, 0.0334, 0.7398], ["O", 0.3744, 0.3998, 0.3002], ["N", 0.5024, 0.83, 0.7145], ["Y", 0.6687, 0.2843, 0.7226], ["Y", 0.1403, 0.1419, 0.5573], ["Al", 0.9383, 0.3164, 0.378], ["O", 0.9165, 0.6816, 0.6155], ["O", 0.992, 0.1552, 0.6241], ["Y", 0.5531, 0.4685, 0.4984], ["O", 0.6217, 0.9058, 0.4363], ["Y", 0.7843, 0.6437, 0.6924], ["Y", 0.0497, 0.7324, 0.2565], ["Y", 0.8161, 0.4046, 0.4732], ["O", 0.5436, 0.2572, 0.4509], ["N", 0.5384, 0.0768, 0.3227], ["O", 0.3017, 0.7846, 0.5765], ["O", 0.9397, 0.769, 0.7731], ["O", 0.1272, 0.1385, 0.4691], ["Y", 0.1876, 0.661, 0.8756], ["Y", 0.5397, 0.3564, 0.6163], ["Y", 0.0716, 0.6321, 0.7536], ["O", 0.0238, 0.4183, 0.7518], ["Y", 0.0579, 0.334, 0.6796], ["Y", 0.9719, 0.0367, 0.325], ["O", 0.1835, 0.622, 0.2412], ["N", 0.557, 0.5501, 0.2187], ["Y", 0.5027, 0.9522, 0.6312], ["O", 0.5705, 0.8033, 0.5994], ["Al", 0.986, 0.0233, 0.6675], ["O", 0.7476, 0.4345, 0.6568], ["Y", 0.5388, 0.4105, 0.3792], ["Y", 0.9717, 0.9879, 0.7985], ["O", 0.5741, 0.5898, 0.7315], ["N", 0.2434, 0.0892, 0.3421], ["Al", 0.4635, 0.4075, 0.7526], ["O", 0.4974, 0.8113, 0.2658], ["O", 0.7385, 0.1783, 0.7761], ["O", 0.4001, 0.0408, 0.857], ["O", 0.301, 0.6334, 0.4879], ["O", 0.9087, 0.8145, 0.286], ["O", 0.5183, 0.2985, 0.7951], ["Al", 0.1125, 0.6274, 0.3753], ["Y", 0.917, 0.3189, 0.8273], ["O", 0.9717, 0.1021, 0.7275], ["Y", 0.4724, 0.6736, 0.401], ["N", 0.6914, 0.1312, 0.2288], ["O", 0.5905, 0.0397, 0.5519], ["O", 0.9871, 0.5972, 0.8405], ["Y", 0.4722, 0.6406, 0.6605], ["O", 0.9925, 0.1708, 0.8415], ["O", 0.1718, 0.9482, 0.5357], ["O", 0.1236, 0.3333, 0.5347], ["Al", 0.3234, 0.1101, 0.6814], ["N", 0.2896, 0.7333, 0.799], ["Al", 0.3678, 0.0542, 0.3022], ["O", 0.0864, 0.7499, 0.4154], ["O", 0.4154, 0.0929, 0.6243], ["Y", 0.1748, 0.4429, 0.2835], ["Y", 0.1694, 0.5282, 0.5695], ["O", 0.6475, 0.4222, 0.2956], ["Y", 0.1817, 0.3629, 0.4527], ["Y", 0.6751, 0.7486, 0.2793], ["O", 0.2112, 0.1167, 0.8098], ["N", 0.2741, 0.64, 0.3454], ["O", 0.3831, 0.2862, 0.5489], ["Y", 0.2211, 0.31, 0.8518], ["Y", 0.4423, 0.1166, 0.5255], ["O", 0.2137, 0.7798, 0.6926], ["Y", 0.5062, 0.82, 0.5163], ["Y", 0.1884, 0.7621, 0.4929], ["O", 0.8222, 0.8633, 0.6659], ["N", 0.4359, 0.3295, 0.895], ["O", 0.6215, 0.6934, 0.5084], ["N", 0.1462, 0.0237, 0.6543], ["O", 0.8061, 0.5003, 0.7574], ["N", 0.4352, 0.2957, 0.6968], ["O", 0.9839, 0.6161, 0.3267], ["Y", 0.5726, 0.0782, 0.414], ["O", 0.2684, 0.8798, 0.2764], ["N", 0.3699, 0.9581, 0.4593], ["O", 0.3653, 0.4547, 0.7943], ["O", 0.7335, 0.5301, 0.4321], ["O", 0.1112, 0.2091, 0.2708], ["Al", 0.5997, 0.3837, 0.8563], ["Al", 0.503, 0.3914, 0.2585], ["O", 0.7177, 0.3209, 0.8749], ["Y", 0.1835, 0.0022, 0.4247], ["Al", 0.3554, 0.8505, 0.7405], ["O", 0.2534, 0.4928, 0.645], ["O", 0.96, 0.4027, 0.6155], ["O", 0.3953, 0.2009, 0.2525], ["Y", 0.8267, 0.1733, 0.5723], ["O", 0.0, 0.5684, 0.5339], ["O", 0.1399, 0.4534, 0.8711], ["O", 0.6137, 0.5815, 0.6231], ["Al", 0.8456, 0.6154, 0.8131], ["Y", 0.7403, 0.2943, 0.2985], ["O", 0.6935, 0.5648, 0.8485], ["N", 0.6336, 0.6525, 0.3545], ["O", 0.9619, 0.3482, 0.309], ["Y", 0.7315, 0.0084, 0.7295], ["Y", 0.5111, 0.7046, 0.7898], ["O", 0.9481, 0.9174, 0.4008], ["Al", 0.3204, 0.7482, 0.2838], ["Y", 0.7585, 0.78, 0.5781], ["Al", 0.2632, 0.2153, 0.2921], ["N", 0.7019, 0.3941, 0.5486], ["Y", 0.1441, 0.8413, 0.6153], ["Al", 0.8609, 0.4955, 0.5936], ["O", 0.9937, 0.1967, 0.3904], ["O", 0.8738, 0.9945, 0.5401], ["O", 0.7669, 0.2848, 0.3844], ["Al", 0.3676, 0.1143, 0.801], ["Y", 0.8604, 0.6996, 0.3764], ["O", 0.7278, 0.8751, 0.7959], ["O", 0.759, 0.9772, 0.3023], ["O", 0.8277, 0.2049, 0.4832], ["Y", 0.8672, 0.0289, 0.4558], ["H", 0.4781, 0.5563, 0.2001], ["H", 0.619, 0.1312, 0.2034], ["H", 0.6271, 0.5682, 0.1892], ["H", 0.7686, 0.1347, 0.2056], ["H", 0.4933, 0.0544, 0.8607], ["H", 0.4039, 0.2354, 0.9132], ["H", 0.7403, 0.3337, 0.9122], ["H", 0.4603, 0.3996, 0.925]]}, "structure_after_r2scan": {"lattice_angstrom": [[10.97, 0.0, 0.0], [-5.485, 9.5, 0.0], [0.0, 0.0, 25.233]], "sites_fractional": [["W", 0.128, 0.6024, 0.057], ["S", 0.7971, 0.2698, 0.9946], ["S", 0.7952, 0.271, 0.1178], ["W", 0.2951, 0.9377, 0.0565], ["S", 0.9632, 0.6051, 0.9943], ["S", 0.9624, 0.6039, 0.1195], ["W", 0.126, 0.1018, 0.0589], ["S", 0.7956, 0.7705, 0.9943], ["S", 0.794, 0.7699, 0.1188], ["W", 0.2925, 0.4361, 0.057], ["S", 0.9623, 0.103, 0.9953], ["S", 0.9585, 0.1019, 0.1201], ["W", 0.4617, 0.7717, 0.0548], ["S", 0.1271, 0.4354, 0.9951], ["S", 0.1281, 0.437, 0.12], ["W", 0.4605, 0.2685, 0.057], ["S", 0.127, 0.9377, 0.9953], ["S", 0.1283, 0.9346, 0.12], ["W", 0.6289, 0.6038, 0.0561], ["S", 0.2889, 0.2659, 0.9971], ["S", 0.2953, 0.2711, 0.12], ["W", 0.794, 0.9362, 0.0566], ["S", 0.4602, 0.6018, 0.9938], ["S", 0.4605, 0.6066, 0.1162], ["W", 0.6272, 0.1033, 0.056], ["S", 0.2925, 0.77, 0.9936], ["S", 0.2963, 0.7708, 0.1181], ["W", 0.7975, 0.4378, 0.0563], ["S", 0.461, 0.1041, 0.9941], ["S", 0.4614, 0.1027, 0.1189], ["W", 0.9611, 0.77, 0.057], ["S", 0.6295, 0.4359, 0.9953], ["S", 0.63, 0.4353, 0.1175], ["W", 0.9629, 0.2701, 0.0573], ["S", 0.6298, 0.9385, 0.9935], ["S", 0.6261, 0.9357, 0.1179], ["O", 0.0476, 0.478, 0.4172], ["O", 0.712, 0.1455, 0.6626], ["Al", 0.6163, 0.9922, 0.2827], ["N", 0.4117, 0.4648, 0.4308], ["O", 0.3895, 0.0526, 0.7404], ["O", 0.3823, 0.4067, 0.2994], ["N", 0.5107, 0.8476, 0.7153], ["Y", 0.6766, 0.3005, 0.7222], ["Y", 0.1505, 0.1584, 0.5585], ["Al", 0.9435, 0.3258, 0.3791], ["O", 0.927, 0.6985, 0.616], ["O", 0.0005, 0.1713, 0.6247], ["Y", 0.561, 0.4814, 0.4978], ["O", 0.6297, 0.9191, 0.438], ["Y", 0.7935, 0.6608, 0.6928], ["Y", 0.0526, 0.7362, 0.2607], ["Y", 0.827, 0.4186, 0.4735], ["O", 0.5485, 0.2657, 0.452], ["N", 0.5435, 0.0805, 0.3234], ["O", 0.3122, 0.8006, 0.5768], ["O", 0.9499, 0.7867, 0.7747], ["O", 0.1307, 0.1503, 0.4704], ["Y", 0.1952, 0.6817, 0.8739], ["Y", 0.551, 0.373, 0.6161], ["Y", 0.079, 0.6496, 0.7527], ["O", 0.0329, 0.4356, 0.7525], ["Y", 0.0654, 0.3498, 0.6802], ["Y", 0.9778, 0.0463, 0.3262], ["O", 0.1885, 0.6239, 0.2424], ["N", 0.5662, 0.5567, 0.2186], ["Y", 0.5121, 0.9677, 0.6313], ["O", 0.5795, 0.8178, 0.6007], ["Al", 0.9947, 0.0398, 0.6681], ["O", 0.7591, 0.4518, 0.6572], ["Y", 0.544, 0.4214, 0.3792], ["Y", 0.9782, 0.0045, 0.7993], ["O", 0.5869, 0.609, 0.7326], ["N", 0.2507, 0.0967, 0.3422], ["Al", 0.4715, 0.4267, 0.7512], ["O", 0.502, 0.8144, 0.2657], ["O", 0.7464, 0.1964, 0.7766], ["O", 0.4148, 0.0711, 0.8583], ["O", 0.3109, 0.6505, 0.4877], ["O", 0.9141, 0.8197, 0.2877], ["O", 0.5234, 0.3198, 0.7952], ["Al", 0.1205, 0.6375, 0.3779], ["Y", 0.922, 0.3387, 0.8267], ["O", 0.9808, 0.1193, 0.7281], ["Y", 0.4782, 0.6843, 0.4032], ["N", 0.6985, 0.1306, 0.229], ["O", 0.5998, 0.0543, 0.5518], ["O", 0.9924, 0.608, 0.8407], ["Y", 0.4808, 0.6558, 0.6614], ["O", 0.9987, 0.1912, 0.8413], ["O", 0.1848, 0.9656, 0.5359], ["O", 0.1377, 0.3509, 0.5365], ["Al", 0.3321, 0.1279, 0.681], ["N", 0.296, 0.753, 0.7991], ["Al", 0.3733, 0.059, 0.303], ["O", 0.0948, 0.7616, 0.4171], ["O", 0.4236, 0.1078, 0.6248], ["Y", 0.1808, 0.4485, 0.2872], ["Y", 0.1794, 0.5448, 0.5704], ["O", 0.6576, 0.43, 0.2954], ["Y", 0.1869, 0.3741, 0.4538], ["Y", 0.6819, 0.7544, 0.2813], ["O", 0.2177, 0.1337, 0.811], ["N", 0.281, 0.6496, 0.3471], ["O", 0.3939, 0.3008, 0.5493], ["Y", 0.2263, 0.3313, 0.8476], ["Y", 0.4489, 0.129, 0.5262], ["O", 0.222, 0.7971, 0.6928], ["Y", 0.5166, 0.8334, 0.5177], ["Y", 0.1977, 0.7774, 0.4944], ["O", 0.8316, 0.8798, 0.6664], ["N", 0.4393, 0.3566, 0.8943], ["O", 0.6285, 0.7051, 0.5098], ["N", 0.1547, 0.0404, 0.6542], ["O", 0.8126, 0.5161, 0.7585], ["N", 0.4435, 0.3139, 0.6959], ["O", 0.99, 0.623, 0.33], ["Y", 0.58, 0.0884, 0.4149], ["O", 0.2728, 0.8844, 0.2766], ["N", 0.3757, 0.9724, 0.4585], ["O", 0.3683, 0.4739, 0.7899], ["O", 0.7382, 0.5387, 0.4328], ["O", 0.1181, 0.2161, 0.2709], ["Al", 0.6042, 0.4054, 0.8559], ["Al", 0.5119, 0.3981, 0.259], ["O", 0.7194, 0.3388, 0.875], ["Y", 0.1893, 0.0149, 0.4259], ["Al", 0.3635, 0.8698, 0.7405], ["O", 0.2615, 0.5106, 0.6462], ["O", 0.9704, 0.4197, 0.616], ["O", 0.404, 0.2081, 0.2524], ["Y", 0.8367, 0.1893, 0.5725], ["O", 0.0095, 0.5845, 0.5343], ["O", 0.1524, 0.4753, 0.8739], ["O", 0.624, 0.5976, 0.6248], ["Al", 0.8539, 0.6322, 0.8135], ["Y", 0.7438, 0.2968, 0.2996], ["O", 0.7051, 0.5863, 0.8507], ["N", 0.6388, 0.6613, 0.3561], ["O", 0.9666, 0.3553, 0.3099], ["Y", 0.7409, 0.0272, 0.7296], ["Y", 0.52, 0.7248, 0.7895], ["O", 0.955, 0.9284, 0.4018], ["Al", 0.3261, 0.7534, 0.2845], ["Y", 0.7676, 0.7947, 0.5792], ["Al", 0.2705, 0.2217, 0.2917], ["N", 0.7147, 0.4123, 0.5485], ["Y", 0.1543, 0.8583, 0.6157], ["Al", 0.8722, 0.5128, 0.5943], ["O", 0.0006, 0.2069, 0.3903], ["O", 0.8781, 0.0079, 0.5414], ["O", 0.772, 0.2939, 0.3853], ["Al", 0.3752, 0.1345, 0.8008], ["Y", 0.8673, 0.7094, 0.3784], ["O", 0.7366, 0.8936, 0.7962], ["O", 0.7639, 0.9819, 0.3034], ["O", 0.8433, 0.222, 0.484], ["Y", 0.8749, 0.0413, 0.457], ["H", 0.486, 0.5699, 0.2056], ["H", 0.6303, 0.1303, 0.2017], ["H", 0.6303, 0.577, 0.187], ["H", 0.7803, 0.1337, 0.2091], ["H", 0.51, 0.0888, 0.8607], ["H", 0.4051, 0.2601, 0.9109], ["H", 0.7558, 0.372, 0.9101], ["H", 0.4601, 0.425, 0.9247]]}, "definitions": "The barrier for holes is the channel's valence edge less the insulator's, and that for electrons is the insulator's conduction edge less the channel's. By our own rule, the glass's valence edge passes over one filled level for every 20 anions, which in oxides usually puts it 0.2 to 0.7 eV under the highest, and with nitrogen can put it further. Its conduction edge passes over up to as many empty levels that are spread over fewer than ten atoms.", "run_times": ["r²SCAN and HSE06 on the channel in our DFT code, 2 runs (3 to 12 atoms): 22 to 28 s each on 16 vCPUs (AMD EPYC, Intel Xeon).", "melt, quench and vibrations of the glass with PET-MAD, 6 runs (104 atoms): 1,314 to 2,002 s each on 4 vCPUs (AMD EPYC, Intel Xeon).", "r²SCAN relaxation of the glass in our DFT code, 6 runs (104 atoms): 103 to 409 s each on 16 vCPUs (AMD EPYC, Intel Xeon).", "levels of the glass in our DFT code, once with HSE06 and twice with dielectric-dependent PBE0, 6 runs (104 atoms): 169 to 601 s each on 16 vCPUs (AMD EPYC, Intel Xeon).", "melt and quench of the film with PET-MAD, 16 runs (130 atoms): 887 to 4,078 s each on 4 vCPUs (AMD EPYC, Intel Xeon).", "relaxation of the sheet on the film with PET-MAD and D3, 16 runs (166 atoms): 434 to 767 s each on 4 vCPUs (AMD EPYC).", "r²SCAN+rVV10 relaxation of the stack in our DFT code, 16 runs (166 atoms): 81 to 273 s each on 16 vCPUs (AMD EPYC, Intel Xeon)."]}